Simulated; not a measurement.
{"material": "amorphous SiO₂/largely crystalline HfO₂ with an oxide layer of 75% Zr and 25% Nb", "family": "dipole layers between amorphous silica and largely crystalline hafnia", "design": {"dopant": "Nb", "codopant": "Zr", "share": 75}, "added_cations_1e14_per_cm2": {"Nb": 1.81, "Zr": 5.44}, "method": "Learned potentials made this structure. NEP89 quenched the two films, and PET-MAD relaxed them, and then, with every mass set to 25 u, melted the middle of the stack at 5000 K, held it at 3200 K for 4.5 ps, cooled it to 1400 K in 9 ps and then to 100 K, and relaxed it. r²SCAN at 500 eV (PAW, Γ point, dipole correction) then relaxed it for up to 12 steps, towards 0.12 eV/Å. Atoms tagged 0 stayed where the potentials put them, and those tagged 2 moved as one body. The undoped stacks' and crystalline oxides' values were calculated beforehand in the DFT code, with the same PAW files. A threshold shift is the vacuum step of a blank, which is the same stack with a layer of HfO₂, less this stack's.", "check_against_measurements": "This method missed its check: for six elements, differences between mean shifts were 0.32 V off, where 0.25 was allowed and predicting no change gives 0.44. That supports a large change's direction, and not its size. The other quantities are unchecked. No measured shift was compared for Nb. No measured shift was compared for Zr.", "limits": "There is no silicon channel, gate metal or fixed charge, and the layer was put at the interface by hand. The potentials have no explicit long-range electrostatics. PET-MAD's energies favour large dipoles more than r²SCAN's do, so it probably exaggerates differences between layers. The slab's free faces can set its gap. The melt's height is fixed by an assumed volume for each oxide, which the added thickness mostly repeats.", "note": "This is one small glass. Its step scatters from glass to glass by 0.6 to 1.2 V, depending on the layer, so only the mean of many is a prediction. A state's shares are as the DFT code divides it among the atoms, and another division would give other shares.", "zero_of_the_shifts": "The blank only adds HfO₂ to HfO₂, which should shift nothing, yet its vacuum step lies 0.26 ± 0.05 V from that of the stack with no layer, for an unknown cause. So the zero of these shifts is unsure by about that much, and those from the blank were mostly more negative than the measured ones. This layer's mean shift is negative from the blank and positive from the stack with no layer, so the calculation doesn't show which way it moves a threshold.", "threshold_shift_of_all_cells_V": {"mean": -0.087, "standard_error": 0.065, "cells": 128, "mean_from_the_stack_with_no_layer": 0.178}, "r2SCAN": {"vacuum_step_hafnia_less_silica_eV": -2.324, "slab_gap_eV": 3.141, "highest_filled_state_shares": {"O": 0.95, "Si": 0.03, "Hf": 0.01, "Zr": 0.01, "Nb": 0.0}, "lowest_empty_state_shares": {"O": 0.31, "Si": 0.0, "Hf": 0.04, "Zr": 0.02, "Nb": 0.63}, "threshold_shift_V": 0.648, "largest_force_left_eV_per_angstrom": 0.084, "dopants": {"Nb": {"effective_coordination_number": 6.16, "oxygen_bond_angstrom": 2.021, "share_of_its_oxygens_on_Si": 0.0, "share_of_its_oxygens_on_Hf": 0.93}, "Zr": {"effective_coordination_number": 5.38, "oxygen_bond_angstrom": 2.078, "share_of_its_oxygens_on_Si": 0.12, "share_of_its_oxygens_on_Hf": 0.81}}, "Si_O_Si_bridges": 44, "oxygens_on_one_Si": 8, "O_O_bonds": 0}, "structure_from_the_learned_potentials": {"cell_angstrom": [10.5, 10.5, 29.0], "elements": "O O O O Si O O Si Si Si O O Si O O O O Si Si O O O O O Si Si O Si O O O O O Si Si Si O Si Si Si Si O O O O O O Si O O O O O O O O O O Si Si Si O O Si O O Si O O O Si O O O Hf O O Hf O O O Hf O O Hf O Hf Hf O O O O Hf Hf Hf O O O Hf Hf O O O O O O O Hf Hf Hf Hf O O Hf Hf O O O O Hf O O Hf Hf O Hf O Hf O O O Hf O O O O O O Hf O O O O O Zr O O O Zr O O Zr O O Zr Zr O O Zr Nb O O O O O O O Nb O", "tags": "0100101111100111011011101001101010000000011100100110101000010000011011102121121212222122211211122112222222111111122211111211211212121212222212111111111111111111111111111", "positions_angstrom": [[6.782, 2.084, 7.341], [8.955, 8.336, 10.594], [2.41, 1.189, 8.139], [6.141, 0.869, 5.102], [2.775, 6.848, 14.521], [6.708, 7.78, 6.37], [5.166, 7.651, 12.046], [10.466, 2.041, 10.762], [10.381, 5.046, 9.671], [5.97, 8.855, 12.841], [3.015, 3.788, 12.345], [4.824, 8.987, 5.223], [7.979, 6.825, 6.788], [5.134, 2.284, 11.82], [4.507, 6.205, 9.748], [0.02, 3.484, 10.029], [10.348, 5.186, 8.023], [2.414, 0.465, 9.605], [8.318, 7.139, 9.698], [9.706, 1.882, 7.744], [1.394, 1.277, 10.562], [9.883, 7.098, 12.678], [0.854, 5.869, 10.752], [5.014, 4.557, 7.539], [5.219, 0.872, 11.01], [10.426, 5.354, 6.408], [1.465, 5.712, 5.956], [0.691, 6.166, 12.378], [2.076, 9.417, 9.21], [2.702, 5.34, 8.234], [8.935, 5.681, 10.024], [10.083, 3.88, 5.852], [9.983, 2.161, 12.27], [9.359, 0.531, 8.578], [7.016, 2.098, 5.729], [4.957, 0.007, 5.83], [5.346, 5.989, 5.28], [6.513, 0.741, 8.198], [1.21, 9.049, 7.862], [5.143, 7.518, 5.89], [9.977, 2.309, 6.198], [6.814, 6.917, 10.226], [9.821, 9.754, 12.713], [2.005, 6.901, 13.075], [9.336, 6.486, 5.913], [7.905, 10.429, 8.217], [3.786, 0.427, 10.429], [2.366, 6.455, 7.107], [0.948, 1.643, 5.863], [5.802, 10.229, 11.983], [6.15, 1.104, 9.712], [7.331, 5.355, 6.977], [2.818, 8.273, 15.265], [8.602, 1.874, 5.389], [4.07, 3.661, 9.884], [1.222, 7.476, 7.652], [6.362, 3.542, 5.328], [3.753, 7.246, 6.753], [2.174, 0.802, 6.543], [5.489, 6.447, 11.015], [5.979, 4.816, 6.258], [10.334, 9.829, 8.137], [5.356, 10.391, 7.427], [4.13, 4.898, 8.855], [1.809, 9.721, 6.514], [9.169, 8.296, 15.437], [4.369, 3.682, 11.497], [3.577, 0.885, 5.722], [9.388, 1.018, 10.092], [5.38, 4.981, 11.828], [9.055, 8.429, 12.23], [8.545, 7.534, 8.108], [7.666, 5.51, 22.072], [9.557, 4.192, 19.921], [2.414, 6.63, 22.368], [2.44, 6.939, 20.283], [7.923, 0.048, 17.327], [9.416, 1.378, 22.37], [9.538, 6.869, 20.179], [7.664, 8.037, 21.88], [2.385, 4.023, 19.516], [4.164, 4.046, 23.468], [4.156, 2.789, 21.885], [5.914, 8.002, 23.831], [2.414, 1.381, 22.37], [2.896, 0.684, 16.226], [5.916, 6.628, 22.363], [4.164, 9.295, 23.466], [2.417, 5.196, 23.898], [6.112, 3.306, 16.076], [9.158, 2.733, 16.031], [0.661, 8.036, 21.882], [7.725, 7.899, 19.678], [4.088, 8.078, 19.62], [4.085, 2.895, 19.773], [5.918, 5.194, 23.892], [0.662, 2.787, 21.887], [4.099, 3.394, 14.695], [2.054, 3.836, 14.088], [5.915, 1.379, 22.368], [9.415, 2.751, 23.84], [2.412, 8.003, 23.838], [5.914, 10.443, 23.895], [2.416, 10.445, 23.896], [4.164, 0.264, 22.076], [7.664, 2.786, 21.884], [4.268, 4.066, 17.687], [5.65, 4.937, 14.801], [7.614, 0.464, 19.336], [0.629, 2.821, 19.737], [5.609, 5.509, 18.332], [3.864, 6.541, 18.226], [2.293, 3.276, 16.409], [0.664, 9.292, 23.467], [7.665, 9.291, 23.465], [9.415, 10.441, 23.897], [4.262, 6.224, 14.334], [3.997, 9.244, 17.862], [5.826, 6.875, 20.008], [7.443, 1.739, 16.156], [5.393, 9.067, 14.342], [7.665, 0.262, 22.078], [4.149, 9.621, 15.858], [7.608, 3.418, 19.906], [9.414, 8.0, 23.834], [0.832, 8.039, 19.742], [4.026, 1.611, 18.268], [7.666, 4.045, 23.465], [6.081, 1.616, 20.296], [9.414, 5.194, 23.894], [0.886, 9.202, 18.055], [0.665, 4.043, 23.471], [2.395, 1.574, 20.259], [5.914, 2.754, 23.836], [6.345, 9.363, 19.543], [0.665, 0.26, 22.077], [0.667, 5.509, 22.078], [2.413, 2.753, 23.842], [9.417, 6.628, 22.365], [4.156, 8.039, 21.882], [9.205, 1.648, 20.247], [4.164, 5.512, 22.077], [5.67, 4.165, 19.903], [6.208, 6.074, 16.462], [9.736, 0.905, 13.776], [7.547, 8.412, 12.877], [0.77, 1.398, 18.29], [2.511, 9.388, 20.008], [9.576, 9.362, 17.037], [10.342, 0.288, 15.817], [9.048, 9.438, 19.489], [8.126, 6.656, 15.664], [0.417, 3.99, 17.918], [7.512, 2.317, 18.293], [2.299, 5.041, 17.606], [0.468, 2.187, 16.401], [0.79, 6.495, 18.295], [8.438, 7.474, 17.797], [2.462, 0.197, 18.484], [9.596, 5.514, 18.383], [2.109, 5.646, 15.493], [7.351, 5.594, 14.169], [0.564, 4.805, 13.227], [7.886, 1.036, 14.365], [5.399, 0.888, 16.017], [9.304, 5.364, 16.548], [7.647, 5.264, 18.821], [4.236, 2.389, 16.353], [0.989, 2.203, 14.408]]}, "structure_after_r2SCAN": {"cell_angstrom": [10.5, 10.5, 29.0], "elements": "O O O O Si O O Si Si Si O O Si O O O O Si Si O O O O O Si Si O Si O O O O O Si Si Si O Si Si Si Si O O O O O O Si O O O O O O O O O O Si Si Si O O Si O O Si O O O Si O O O Hf O O Hf O O O Hf O O Hf O Hf Hf O O O O Hf Hf Hf O O O Hf Hf O O O O O O O Hf Hf Hf Hf O O Hf Hf O O O O Hf O O Hf Hf O Hf O Hf O O O Hf O O O O O O Hf O O O O O Zr O O O Zr O O Zr O O Zr Zr O O Zr Nb O O O O O O O Nb O", "tags": "0100101111100111011011101001101010000000011100100110101000010000011011102121121212222122211211122112222222111111122211111211211212121212222212111111111111111111111111111", "positions_angstrom": [[6.782, 2.084, 7.341], [9.031, 8.325, 10.513], [2.41, 1.189, 8.139], [6.141, 0.869, 5.102], [2.934, 6.815, 14.337], [6.708, 7.78, 6.37], [5.298, 7.603, 12.02], [10.491, 2.057, 10.708], [10.422, 5.036, 9.641], [6.137, 8.814, 12.753], [3.041, 3.84, 12.144], [4.824, 8.987, 5.223], [7.979, 6.825, 6.788], [5.157, 2.236, 11.826], [4.499, 6.166, 9.801], [0.086, 3.476, 9.958], [10.348, 5.186, 8.023], [2.425, 0.451, 9.597], [8.37, 7.108, 9.676], [9.706, 1.882, 7.744], [1.408, 1.266, 10.554], [10.032, 7.114, 12.588], [0.949, 5.862, 10.647], [5.014, 4.557, 7.539], [5.239, 0.833, 10.992], [10.426, 5.354, 6.408], [1.465, 5.712, 5.956], [0.803, 6.154, 12.26], [2.083, 9.405, 9.209], [2.702, 5.34, 8.234], [8.991, 5.665, 10.053], [10.083, 3.88, 5.852], [9.991, 2.256, 12.201], [9.359, 0.531, 8.578], [7.016, 2.098, 5.729], [4.957, 0.007, 5.83], [5.346, 5.989, 5.28], [6.513, 0.741, 8.198], [1.21, 9.049, 7.862], [5.143, 7.518, 5.89], [9.977, 2.309, 6.198], [6.854, 6.856, 10.154], [10.004, 9.768, 12.546], [2.167, 6.833, 12.897], [9.336, 6.486, 5.913], [7.905, 10.429, 8.217], [3.795, 0.407, 10.436], [2.366, 6.455, 7.107], [0.948, 1.643, 5.863], [5.859, 10.181, 11.928], [6.156, 1.118, 9.707], [7.331, 5.355, 6.977], [2.949, 8.259, 15.032], [8.602, 1.874, 5.389], [4.186, 3.608, 9.815], [1.222, 7.476, 7.652], [6.362, 3.542, 5.328], [3.753, 7.246, 6.753], [2.174, 0.802, 6.543], [5.567, 6.398, 10.99], [5.979, 4.816, 6.258], [10.334, 9.829, 8.137], [5.356, 10.391, 7.427], [4.13, 4.898, 8.855], [1.809, 9.721, 6.514], [9.41, 8.19, 15.147], [4.443, 3.635, 11.42], [3.577, 0.885, 5.722], [9.393, 1.028, 10.088], [5.482, 4.912, 11.828], [9.214, 8.443, 12.129], [8.545, 7.534, 8.108], [7.886, 5.407, 21.738], [9.754, 4.102, 19.603], [2.634, 6.526, 22.034], [2.662, 6.819, 19.947], [8.112, -0.056, 17.006], [9.636, 1.275, 22.036], [9.75, 6.768, 19.868], [7.884, 7.934, 21.546], [2.581, 3.923, 19.202], [4.384, 3.943, 23.134], [4.376, 2.686, 21.551], [6.135, 7.899, 23.497], [2.634, 1.278, 22.036], [3.028, 0.657, 15.963], [6.136, 6.525, 22.029], [4.384, 9.192, 23.132], [2.637, 5.092, 23.564], [6.301, 3.238, 15.69], [9.382, 2.492, 15.532], [0.881, 7.933, 21.548], [7.944, 7.776, 19.344], [4.321, 7.993, 19.299], [4.298, 2.814, 19.447], [6.138, 5.091, 23.558], [0.882, 2.684, 21.553], [4.227, 3.339, 14.398], [2.154, 3.837, 13.895], [6.136, 1.276, 22.034], [9.635, 2.648, 23.506], [2.632, 7.9, 23.504], [6.134, 10.34, 23.561], [2.636, 10.342, 23.562], [4.384, 0.161, 21.742], [7.884, 2.683, 21.55], [4.484, 3.981, 17.37], [5.837, 4.864, 14.404], [7.822, 0.354, 18.998], [0.82, 2.733, 19.414], [5.826, 5.421, 17.975], [4.09, 6.467, 17.895], [2.478, 3.229, 16.145], [0.884, 9.188, 23.133], [7.885, 9.188, 23.131], [9.636, 10.338, 23.562], [4.411, 6.172, 14.19], [4.212, 9.191, 17.586], [6.043, 6.776, 19.682], [7.588, 1.636, 15.843], [5.619, 8.953, 14.271], [7.885, 0.158, 21.744], [4.293, 9.592, 15.617], [7.808, 3.324, 19.582], [9.634, 7.897, 23.5], [1.055, 7.924, 19.418], [4.233, 1.534, 17.963], [7.886, 3.942, 23.131], [6.306, 1.522, 19.96], [9.634, 5.091, 23.56], [1.101, 9.104, 17.769], [0.885, 3.94, 23.137], [2.609, 1.474, 19.94], [6.134, 2.651, 23.502], [6.558, 9.252, 19.216], [0.885, 0.157, 21.743], [0.887, 5.406, 21.744], [2.634, 2.65, 23.508], [9.637, 6.524, 22.031], [4.376, 7.936, 21.548], [9.416, 1.548, 19.916], [4.384, 5.409, 21.743], [5.878, 4.075, 19.562], [6.451, 5.955, 16.122], [9.837, 0.911, 13.62], [7.71, 8.403, 12.781], [0.964, 1.293, 18.008], [2.733, 9.278, 19.715], [9.786, 9.254, 16.735], [10.597, 0.158, 15.553], [9.242, 9.337, 19.154], [8.339, 6.552, 15.304], [0.588, 3.876, 17.594], [7.732, 2.247, 17.951], [2.499, 4.983, 17.34], [0.699, 2.061, 16.112], [0.974, 6.391, 17.98], [8.685, 7.345, 17.481], [2.658, 0.115, 18.213], [9.78, 5.404, 18.04], [2.244, 5.634, 15.31], [7.535, 5.553, 13.797], [0.626, 4.807, 13.125], [7.95, 0.809, 14.108], [5.547, 0.836, 15.724], [9.439, 5.193, 16.224], [7.848, 5.196, 18.53], [4.404, 2.354, 16.037], [1.231, 2.122, 14.146]]}, "run_times": ["melt and quench of 2 cells with the learned potential PET-MAD, 64 runs (169 atoms): 2,537 to 5,374 s each on 4 vCPUs (AMD EPYC, Intel Xeon).", "r²SCAN relaxation, 128 runs (169 atoms): 93 to 1,081 s each on 16 vCPUs (AMD EPYC, Intel Xeon).", "HSE06 single point, 4 runs (169 atoms): 486 to 819 s each on 16 vCPUs (AMD EPYC, Intel Xeon)."]}